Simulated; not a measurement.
{"formula": "NiAlCrO4", "space_group": "P4_1", "property": "magnetic ordering temperature, exchange couplings and magnons", "method": {"name": "r²SCAN linear response, with a classical Monte Carlo", "program": "The DFT code and UppASD 6.0.2"}, "notes": ["The spins are turned slightly, with all the electrons free to relax, and the energy is mapped on E = −Σ J e·e over pairs of unit vectors, so a positive J favours parallel spins.", "In a ferrimagnet the Curie–Weiss temperature describes only the susceptibility far above the transition, and says little about the transition itself.", "The magnons are from linear spin-wave theory without anisotropy.", "The response leaves out the U with which the crystal was relaxed.", "The Curie–Weiss temperature is much rougher than an ordering temperature, and can have the wrong sign where couplings compete.", "A coupling's neighbours are the number of such pairs that an atom of its first site has, on average.", "The remaining notes are on the crystal's structure and ground state.", "In our tests on oxides, the gap in r²SCAN with a U missed measured ones by 0.5 eV on average, and was about as often too wide as too narrow.", "r²SCAN+U can choose the wrong magnetic order, or give one to a crystal that really has none.", "With a U, an order of the d orbitals can distort a crystal far more than it really does."], "values": {"curie_temperature_K": 144, "mean_field_temperature_K": 213, "curie_weiss_temperature_K": -219, "model_keeps_the_order": true, "magnon_bandwidth_meV": 64, "spin_wave_stiffness_meV_Å2": 368, "exchange_stiffness_pJ_per_m": 2.1, "mean_spins_with_what_they_induce_μB": {"Ni": 1.93, "Cr": 2.93}, "chief_couplings": [{"pair": "Cr–Cr", "distance_Å": 2.96, "neighbours": 2, "spins": "parallel", "J_meV": -2.6}, {"pair": "Ni–Cr", "distance_Å": 3.25, "neighbours": 1, "spins": "opposed", "J_meV": -13.5}, {"pair": "Ni–Cr", "distance_Å": 3.38, "neighbours": 1, "spins": "opposed", "J_meV": -12.6}, {"pair": "Ni–Cr", "distance_Å": 3.4, "neighbours": 1, "spins": "opposed", "J_meV": -11.4}, {"pair": "Ni–Cr", "distance_Å": 3.44, "neighbours": 1, "spins": "opposed", "J_meV": -3.3}, {"pair": "Ni–Cr", "distance_Å": 3.46, "neighbours": 1, "spins": "opposed", "J_meV": -11.1}, {"pair": "Ni–Cr", "distance_Å": 3.46, "neighbours": 1, "spins": "opposed", "J_meV": -4.6}]}, "structure": {"cell": {"a": 5.771, "c": 8.297}, "sites": [["Ni", "4a", 0.2389, 0.2565, 0], ["Al", "4a", 0.2579, 0.5101, 0.3772], ["Cr", "4a", 0.0104, 0.7411, 0.1193], ["O", "4a", 0.0277, 0.2689, 0.3805], ["O", "4a", 0.035, 0.7528, 0.3581], ["O", "4a", 0.2487, 0.4871, 0.6084], ["O", "4a", 0.2729, 0.5197, 0.1481]], "relaxed_in": "r²SCAN+U (U = 2.4 eV on Ni and 1 eV on Cr)", "starting_structure": "a calculated one from the Open Quantum Materials Database"}, "ground_state": {"method": "r²SCAN+U", "program": "dft", "energy_above_hull_meV_per_atom": 35, "magnetic_order": "ferrimagnetic"}, "notes_on_the_results": {"notes": ["In this calculation it is an insulator.", "All of one atom's couplings add up to: Ni +58.1, Cr +52.1 meV. In such a sum each counts as positive where it favours this order. The model fades them out between 7 and 14 Å, and each sum is of the faded ones, though the chief couplings are given whole. In the model, parallel spins lie 58 meV per spin above this order, with the structure held.", "In the model this order is stable against every small turn, so no spiral, canting or other order lies lower.", "The response is on a k-mesh of 64 points, with a smearing of 0.05 eV.", "With the same couplings, quantum spins that all had one S would have mean-field and Curie–Weiss temperatures (S + 1)/S times as large as these classical ones. But the model's moments differ in size, and if the real spins do too, no such factor holds.", "For Cr, Mn, Fe and Ni, r²SCAN's couplings are usually too strong (judging by Alaei et al., arXiv:2504.15764). Classical spins order too low, which partly hides that in the temperature.", "The remaining notes are on the crystal's structure and ground state.", "The crystal's relaxation began in space group P4_122 with 28 atoms in the primitive cell, and didn't keep that symmetry."]}, "run_times": {"this_property": ["r²SCAN single point (28 atoms, 64 k-points, spin-polarised, light settings): 43 s on 16 vCPUs (Intel Xeon).", "r²SCAN single point with exchange couplings (28 atoms, 64 k-points, spin-polarised): 3.0 min on 16 vCPUs (Intel Xeon).", "UppASD, classical Heisenberg Monte Carlo temperature scan with the model's ground state and spin waves (8 spins and 1,324 couplings per cell, supercells of some thousands of spins): 2.1 min on 2 vCPUs (AMD EPYC).", "Together these used 64 vCPU-minutes."]}}